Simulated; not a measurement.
{"formula": "Y2HfN3", "space_group": "P-3m1", "property": "phonon-limited electrical resistivity", "method": {"name": "Harmonic phonons and their coupling to the electrons by linear response in PBEsol, with spin–orbit coupling, and then the Boltzmann equation, whose result our own script scales to the converged plasma energy", "program": "dft", "known_error": "In our tests on 16 heavy metals it gave 0.6 to 1.3 times the measured resistivities, and typically 0.85 times."}, "notes": ["The mesh of phonons stands for a supercell 14 Å wide. The electrons' smearing of 0.4 eV, with which the phonons were calculated, can hide a weak charge-density wave. For the sums over the Fermi surface, the phonons and their coupling were interpolated onto a much denser mesh.", "The resistivity that is given without an axis is the inverse of the conductivity's mean over directions, the mean free path is a mean too, and the plasma energy a root mean square.", "The wire is a square one along the best of three directions at right angles, whose walls scatter every electron diffusely. Wires in other directions may differ: in our two tests on cubic metals, they gave up to 7% more in NiAl, and about twice as much in ReO₃.", "In our tests on 19 superconductors, which were without spin–orbit coupling, λ in PBEsol missed the value inferred from experiment by a factor of 1.4 on average.", "It's in PBEsol since we don't run r²SCAN's linear response with spin–orbit coupling."], "caution": "Some of these results are doubtful; see the notes after them.", "structure": {"cell": {"a": 3.346, "c": 8.304}, "sites": [["Y", "2d", "1/3", "2/3", 0.3306], ["Hf", "1a", 0, 0, 0], ["N", "1b", 0, 0, 0.5], ["N", "2d", "1/3", "2/3", 0.8531]], "relaxed_in": "r²SCAN", "starting_structure": "a calculated one from the Open Quantum Materials Database"}, "values": {"resistivity_300K_microohm_cm": 14, "resistivity_by_axis_300K_microohm_cm": {"a": 13, "c": 16}, "resistivity_rise_300K_percent_per_K": 0.47, "resistivity_77K_microohm_cm": 0.96, "resistivity_of_8nm_wire_along_best_of_three_axes_300K_microohm_cm": 32, "current_weighted_mean_free_path_300K_nm": 12, "drude_lifetime_300K_fs": 13, "electronic_thermal_conductivity_by_wiedemann_franz_300K_W_per_m_K": 52, "plasma_energy_eV": 5.3, "plasma_energy_by_axis_eV": {"a": 5.5, "c": 4.8}, "root_mean_square_fermi_speed_1e6_m_per_s": 0.88, "states_of_both_spins_at_fermi_level_per_eV_per_atom": 0.18, "electron_phonon_coupling_lambda": 0.36, "transport_electron_phonon_coupling": 0.42, "phonon_energy_below_which_half_of_the_transport_coupling_lies_meV": 51, "phonon_energy_below_which_half_of_the_resistivity_at_77K_lies_meV": 19}, "ground_state": {"method": "r²SCAN", "program": "dft", "energy_above_hull_meV_per_atom": 9, "magnetic_order": "none"}, "notes_on_the_results": {"notes": ["The values aren't for the structure given, but for the one to which it relaxes again in PBEsol without spin–orbit coupling, where its volume is 2.1% smaller.", "In μΩ cm, the resistivity is 1207 times the transport coupling, λ_tr, over the square of the plasma energy in eV, times 0.80 for how fully 300 K excites the phonons, and times 0.96 for the rest: the current favours the states that scatter least, and the bands change within kT of the Fermi level. The rise with temperature and the value at 77 K are by Ziman's formula, which at 77 K lay 10 to 80% above the full Boltzmann equation in our tests.", "The mean free path isn't scaled to the converged plasma energy, and its convergence with the mesh for the Fermi surface wasn't checked. With an eighth of the points on the mesh for the Fermi surface, the resistivity comes out 1% lower, and the wire's differs by 1%. The full mesh's density of states is within 3% of the converged one. The phonons' own mesh wasn't refined. At q = (0, 0, 0.5) and q = (0.5, 0, 0.5) in the reciprocal axes of the cell that is given, where a distortion would double the primitive cell, the phonons are merely interpolated, so an instability there could be missed."]}, "run_times": {"this_property": ["PBEsol single point, 2 runs (6 atoms): 5 s (144 k-points) and 9 s (1,125 k-points) on 4 vCPUs (AMD EPYC).", "PBEsol relaxation (6 atoms, 605 k-points, 6 steps): 13 s on 4 vCPUs (AMD EPYC).", "PBEsol+SOC DFPT electron–phonon coupling with its ground state, Boltzmann resistivity and Eliashberg equations (6 atoms, 288 k-points, 36-point q-mesh, 7,776-point fine k- and q-mesh): 2.0 h on 60 vCPUs (Intel Xeon).", "Together these used 121 vCPU-hours."]}}